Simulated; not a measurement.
{"series": "A metal's adatom takes a ligand from the terrace and desorbs (the metal and its face: Ru on Ru(0001); the element that it takes: F; the atoms of that element that it already has: 0; the atoms of that element on the cell's terrace: 1)", "what_changes": "its other ligands, which are O atoms", "about": "These values are gathered from the members' own records, and the series may have further members that aren't given here. A pair of members is compared in the methods that have both. The methods disagree on it if two put it in opposite orders, each by more than any stated margin, and it's otherwise too close to tell if one is within that margin. Signs are counted likewise. A percentage is null where the mean size is within the margin. Agreement between methods doesn't show that they're right.", "quantities": [{"quantity": "the barrier to the ligand's uptake, from the lowest earlier minimum, in eV", "methods_and_checks": ["Plane-wave PAW DFT on slabs in the DFT code, with no zero-point terms. A learned potential proposed the structures, r²SCAN+rVV10 converged them, and any other method is a single point on those. This sort of step hasn't been checked against measurements. In a related check of 14 measured bonds of H, O, Cl and I atoms to metals, r²SCAN+rVV10 overbound by a mean 12% (28% in the four with a halogen), where RPBE erred by 5%. RPBE has no dispersion term, so can put a state that dispersion binds, as it does a large adsorbed molecule, far too high. The methods' agreement is therefore also counted without it. Each member's path starts from just one arrangement. So a difference of several tenths of an eV, or as much as a barrier itself, may only reflect the side from which the ligand comes, or a missed path."], "members": [{"member": "0", "note": "Its own record lists a doubt. The barrier's saddle is that of the approach across the terrace, with the new bond's atoms still 3.5 Å apart. Its path ends 0.83 eV above the lowest adsorbed product found.", "r²SCAN+rVV10": 0.2, "rev-vdW-DF2": 0.16, "RPBE": 0.08}, {"member": "1", "note": "Its own record lists a doubt. The barrier's saddle is that of the approach across the terrace, with the new bond's atoms still 3.0 Å apart.", "r²SCAN+rVV10": 0.35, "rev-vdW-DF2": 0.3, "RPBE": 0.23}, {"member": "2", "note": "Its own record lists a doubt. The barrier counts from before a move of 5.4 Å to the path's start, whose own saddle wasn't located. ", "r²SCAN+rVV10": 0.57, "rev-vdW-DF2": 0.53, "RPBE": 0.45}, {"member": "3", "note": "Another ligand's bond also changes on the way, so the path isn't that of this uptake alone. One of its adsorbed product's ligands still sits in a hollow of the terrace."}], "agreement": {"margin": 0.03, "all methods but RPBE": {"on_each_member's_sign": {"agree": 3, "disagree": 0}, "on_each_pair's_order": {"agree": 3, "disagree": 0}}, "all methods": {"on_each_member's_sign": {"agree": 3, "disagree": 0}, "on_each_pair's_order": {"agree": 3, "disagree": 0}}, "rev-vdW-DF2 against r²SCAN+rVV10": {"on_each_member's_sign": {"agree": 3, "disagree": 0}, "on_each_pair's_order": {"agree": 3, "disagree": 0}, "mean_difference": -0.0433, "mean_absolute_difference_as_percent_of_the_mean_size": 11.6, "mean_absolute_difference_in_changes_between_members_as_percent_of_their_mean_size": 2.7}, "RPBE against r²SCAN+rVV10": {"on_each_member's_sign": {"agree": 3, "disagree": 0}, "on_each_pair's_order": {"agree": 3, "disagree": 0}, "mean_difference": -0.12, "mean_absolute_difference_as_percent_of_the_mean_size": 32.1, "mean_absolute_difference_in_changes_between_members_as_percent_of_their_mean_size": 0.0}}}, {"quantity": "the reaction energy of the ligand's uptake, to the lowest adsorbed product found, in eV", "methods_and_checks": ["Plane-wave PAW DFT on slabs in the DFT code, with no zero-point terms. A learned potential proposed the structures, r²SCAN+rVV10 converged them, and any other method is a single point on those. This sort of step hasn't been checked against measurements. In a related check of 14 measured bonds of H, O, Cl and I atoms to metals, r²SCAN+rVV10 overbound by a mean 12% (28% in the four with a halogen), where RPBE erred by 5%. RPBE has no dispersion term, so can put a state that dispersion binds, as it does a large adsorbed molecule, far too high. The methods' agreement is therefore also counted without it."], "members": [{"member": "0", "note": "Its own record lists a doubt.", "r²SCAN+rVV10": -0.71, "rev-vdW-DF2": -0.76, "RPBE": -0.98}, {"member": "1", "note": "Its own record lists a doubt.", "r²SCAN+rVV10": -0.43}, {"member": "2", "note": "Its own record lists a doubt.", "r²SCAN+rVV10": -0.1, "rev-vdW-DF2": -0.2, "RPBE": -0.4}, {"member": "3", "note": "Its own record lists a doubt. One of its adsorbed product's ligands still sits in a hollow of the terrace.", "r²SCAN+rVV10": 0.33, "rev-vdW-DF2": 0.29}]}, {"quantity": "the desorption energy of the lowest adsorbed product found, in eV", "methods_and_checks": ["Plane-wave PAW DFT on slabs in the DFT code, with no zero-point terms. A learned potential proposed the structures, r²SCAN+rVV10 converged them, and any other method is a single point on those. This sort of step hasn't been checked against measurements. In a related check of 14 measured bonds of H, O, Cl and I atoms to metals, r²SCAN+rVV10 overbound by a mean 12% (28% in the four with a halogen), where RPBE erred by 5%. RPBE has no dispersion term, so can put a state that dispersion binds, as it does a large adsorbed molecule, far too high. The methods' agreement is therefore also counted without it."], "members": [{"member": "0", "note": "Its own record lists a doubt.", "r²SCAN+rVV10": 5.82, "rev-vdW-DF2": 6.1, "RPBE": 5.04}, {"member": "1", "note": "Its own record lists a doubt.", "r²SCAN+rVV10": 5.22, "rev-vdW-DF2": 5.11, "RPBE": 3.8}, {"member": "2", "note": "Its own record lists a doubt.", "r²SCAN+rVV10": 5.08, "rev-vdW-DF2": 4.65, "RPBE": 3.18}, {"member": "3", "note": "Its own record lists a doubt. One of its adsorbed product's ligands still sits in a hollow of the terrace.", "r²SCAN+rVV10": 5.73, "rev-vdW-DF2": 5.09, "RPBE": 3.26}], "agreement": {"margin": 0.03, "all methods but RPBE": {"on_each_member's_sign": {"agree": 4, "disagree": 0}, "on_each_pair's_order": {"agree": 5, "disagree": 0, "too_close_to_tell": 1}}, "all methods": {"on_each_member's_sign": {"agree": 4, "disagree": 0}, "on_each_pair's_order": {"agree": 5, "disagree": 1}}, "rev-vdW-DF2 against r²SCAN+rVV10": {"on_each_member's_sign": {"agree": 4, "disagree": 0}, "on_each_pair's_order": {"agree": 5, "disagree": 0, "too_close_to_tell": 1}, "mean_difference": -0.225, "mean_absolute_difference_as_percent_of_the_mean_size": 6.7, "mean_absolute_difference_in_changes_between_members_as_percent_of_their_mean_size": 112.8}, "RPBE against r²SCAN+rVV10": {"on_each_member's_sign": {"agree": 4, "disagree": 0}, "on_each_pair's_order": {"agree": 5, "disagree": 1}, "mean_difference": -1.64, "mean_absolute_difference_as_percent_of_the_mean_size": 30.1, "mean_absolute_difference_in_changes_between_members_as_percent_of_their_mean_size": 203.3}}}, {"quantity": "the reaction energy, to the product in the gas, in eV", "methods_and_checks": ["Plane-wave PAW DFT on slabs in the DFT code, with no zero-point terms. A learned potential proposed the structures, r²SCAN+rVV10 converged them, and any other method is a single point on those. This sort of step hasn't been checked against measurements. In a related check of 14 measured bonds of H, O, Cl and I atoms to metals, r²SCAN+rVV10 overbound by a mean 12% (28% in the four with a halogen), where RPBE erred by 5%. RPBE has no dispersion term, so can put a state that dispersion binds, as it does a large adsorbed molecule, far too high. The methods' agreement is therefore also counted without it."], "members": [{"member": "0", "note": "Its own record lists a doubt.", "r²SCAN+rVV10": 5.11, "rev-vdW-DF2": 5.33, "RPBE": 4.06}, {"member": "1", "note": "Its own record lists a doubt.", "r²SCAN+rVV10": 4.79, "rev-vdW-DF2": 4.65, "RPBE": 3.29}, {"member": "2", "note": "Its own record lists a doubt.", "r²SCAN+rVV10": 4.99, "rev-vdW-DF2": 4.45, "RPBE": 2.79}, {"member": "3", "note": "Its own record lists a doubt. One of its adsorbed product's ligands still sits in a hollow of the terrace.", "r²SCAN+rVV10": 6.06, "rev-vdW-DF2": 5.38, "RPBE": 3.72}], "agreement": {"margin": 0.03, "all methods but RPBE": {"on_each_member's_sign": {"agree": 4, "disagree": 0}, "on_each_pair's_order": {"agree": 5, "disagree": 1}}, "all methods": {"on_each_member's_sign": {"agree": 4, "disagree": 0}, "on_each_pair's_order": {"agree": 4, "disagree": 2}}, "rev-vdW-DF2 against r²SCAN+rVV10": {"on_each_member's_sign": {"agree": 4, "disagree": 0}, "on_each_pair's_order": {"agree": 5, "disagree": 1}, "mean_difference": -0.285, "mean_absolute_difference_as_percent_of_the_mean_size": 7.5, "mean_absolute_difference_in_changes_between_members_as_percent_of_their_mean_size": 78.9}, "RPBE against r²SCAN+rVV10": {"on_each_member's_sign": {"agree": 4, "disagree": 0}, "on_each_pair's_order": {"agree": 4, "disagree": 2}, "mean_difference": -1.77, "mean_absolute_difference_as_percent_of_the_mean_size": 33.8, "mean_absolute_difference_in_changes_between_members_as_percent_of_their_mean_size": 116.3}}}]}